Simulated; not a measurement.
{"material": "HfO2 with Ba on 3.12% of the cation sites and compensating vacancies on 1.56% of the O sites, as a (001) film at +1% biaxial strain", "series": ["Fluorite oxides with 1 Ba on cation sites and 1 anion vacancy, in a cell of 32 formula units, as a (001) film at +1% strain: the host changes", "HfO2 with 1 X on cation sites and 1 anion vacancy, in a cell of 32 formula units, as a (001) film at +1% strain: the element X changes", "HfO2 with 1 Ba on cation sites and 1 anion vacancy, in a cell of 32 formula units, as a (001) film: the strain changes"], "method": "Plane-wave PAW DFT in our DFT code, with static nuclei, in a neutral periodic cell of 32 formula units, Hf31BaO63. Structures were searched with the learned potential PET-MAD, which also proposed the steps, and relaxed on r²SCAN+rVV10's forces at the k-point (¼, ¼, ¼). Values in r²SCAN, PBEsol and LDA are each relaxed again in that functional, on its own lattice, and HSE06's are single points on the r²SCAN+rVV10 structures. Energies, gaps and charges are taken on four k-points that include Γ, after a search for lower electronic states, which also tries spin in the main method, and in the others if the gap is narrow. A gap is between the last filled and the first empty level there, a defect's included. The smooth cutoff is centred at 570 eV, or 510 eV in HSE06. The film is a bulk cell with no surfaces, whose plane is held at this strain from the same composition's stress-free polar phase (positive is tensile). It can stretch and shear out of that plane. The polar phase's long axis is a, its polar and spacer layers alternate along b, and its polar axis is c. Space groups are those of the pure oxides. Each phase was tested for a plateau by relaxing its atoms further, towards 0.001 eV/Å, and then its cell if they moved, and any fall of over 0.5 meV per formula unit was kept. The cations are in one fixed quasi-random arrangement. Coordinations are Hoppe's effective ones, with their weighted bond lengths. PET-MAD tried each compensating vacancy or guest anion on each site in turn, separately in each stress-free phase. The search for the tetragonal phase leans against forms in which Hf and Zr lose their eighth bond, and of two searches for a sevenfold phase, one that keeps it whole is preferred to one that half collapses. Each rival phase is clamped to the same plane, in the lowest of the orientations that fit it best. The polar phase has the film's named orientation, and is listed again in its own lowest one, which is the fair match for its rivals. Lattices are in the first one's axes. The orientations that are tried follow the pure phase's shape and symmetry, so with dopants or vacancies an untried one can lie lower. The other methods keep the main one's orientations, which needn't be their lowest, as the functionals differ in how far they favour a denser one. A phase that wasn't found may last in an orientation that fits less well. Two cells' levels are lined up by the mean electrostatic potential at their O atoms. There is no vibrational, surface or interface energy.", "known_errors": ["The checks against measurements give mean differences, for r²SCAN+rVV10 unless another method is named. Our marks were set beforehand. A value's is in brackets, and changes between compositions or stresses have to be within 50% of their size, with 80% going the right way.", "The polar phase's lattice constants, against measured ones of HfO2 with Ce, Y or Zr and of ZrO2: 0.6% off on 16 values (mark 1%). This met our marks.", "The HSE06 gap, against a film of Hf0.5Zr0.5O2: 6% too high on 1 value (mark 10%). This met our marks.", "The tetragonal phase's energy over the monoclinic's at 0 K, against the heats of that change in hot HfO2 and ZrO2: 28% too high on 2 values (mark 30%); the change is 98% off. This missed our marks.", "Whether the dopants with which one lab found a high remanent polarisation (Y, La, Sr, Ba, Nd, Sm and Er) favour polar over monoclinic HfO2, at 6.25%, more than those with a low one (Al, Ga, In, Mg, Co and Ni): 42 of 42 pairs go the right way. This met our marks. The order within either group wasn't tested.", "Which way HfO2's phases move with more Y, Sr, Ba, Mg or Ce, against experiment: 5 of 6 go the right way. This met our marks. The wrong one is Mg's.", "Other dopants weren't checked, nor the effects of vacancies or strain.", "VASP's r²SCAN+rVV10 differs by 6% on 23 energies (of 36 meV per formula unit on average).", "In undoped crystals, on 33 energies (of 47 meV per formula unit on average), the differences from the RPA are 6% for r²SCAN+rVV10, 33% for r²SCAN, 13% for PBEsol, 35% for LDA and 50% for HSE06.", "A doped cell's stress-free phases are searched twice, the second time harder. So a lower form may remain.", "Another quasi-random arrangement of the dopants changed 84 energies between phases by 24% on average, and 28 meV per formula unit at most."], "doubts": ["Some of these results are doubtful; see the notes after them."], "energy_over_the_polar_phase_meV_per_formula_unit": {"monoclinic (P2₁/c)": {"r²SCAN+rVV10": -27.7, "r²SCAN": -40.1, "PBEsol": -42.6, "LDA": -33.8, "HSE06": -45.0, "methods_agree_on_the_sign": "yes"}, "antipolar orthorhombic (Pbca)": {"r²SCAN+rVV10": -24.8, "r²SCAN": -20.9, "PBEsol": -21.8, "LDA": -23.6, "HSE06": -15.1, "methods_agree_on_the_sign": "yes"}, "tetragonal (P4₂/nmc)": {"r²SCAN+rVV10": 79.6, "PBEsol": 71.1, "LDA": 71.2, "HSE06": 72.4, "methods_agree_on_the_sign": "yes among these, but there is no value in r²SCAN"}, "non-polar orthorhombic (Pbcn)": {"r²SCAN+rVV10": 103.7, "r²SCAN": 63.7, "PBEsol": 97.0, "HSE06": 34.6, "methods_agree_on_the_sign": "yes among these, but there is no value in LDA"}, "best-oriented polar": {"r²SCAN+rVV10": -5.8, "r²SCAN": -5.6, "PBEsol": -5.5, "LDA": -5.7, "HSE06": -1.6, "methods_agree_on_the_sign": "too close to tell"}}, "lowest_of_these": {"r²SCAN+rVV10": "monoclinic", "r²SCAN": "monoclinic", "PBEsol": "monoclinic", "LDA": "monoclinic", "HSE06": "monoclinic"}, "changes": {"from": "HfO2 with Ba on 3.12% of the cation sites and compensating vacancies on 1.56% of the O sites, as a (001) film at 0% biaxial strain", "the monoclinic (P2₁/c) phase's energy over that of the polar phase in the film's named orientation, in meV per formula unit": {"r²SCAN+rVV10": -3.4, "r²SCAN": -2.3, "PBEsol": -3.8, "LDA": -4.9, "HSE06": -2.8, "methods_agree_on_the_sign": "yes"}, "the antipolar orthorhombic (Pbca) phase's energy over that of the polar phase in the film's named orientation, in meV per formula unit": {"r²SCAN+rVV10": -5.8, "r²SCAN": -4.5, "PBEsol": -5.6, "LDA": -6.6, "HSE06": 1.6, "methods_agree_on_the_sign": "too close to tell"}, "the tetragonal (P4₂/nmc) phase's energy over that of the polar phase in the film's named orientation, in meV per formula unit": {"r²SCAN+rVV10": 2.5, "PBEsol": 2.9, "LDA": 5.1, "HSE06": 3.6, "methods_agree_on_the_sign": "yes among these, but there is no value in r²SCAN", "note": "In the other case the tetragonal cell has lost many of its eighth bonds."}, "the non-polar orthorhombic (Pbcn) phase's energy over that of the polar phase in the film's named orientation, in meV per formula unit": {"r²SCAN+rVV10": 17.9, "r²SCAN": 18.9, "PBEsol": 16.3, "HSE06": 18.4, "methods_agree_on_the_sign": "yes among these, but there is no value in LDA", "note": "The other case's record lists a doubt on this."}, "the best-oriented polar phase's energy over that of the polar phase in the film's named orientation, in meV per formula unit": {"r²SCAN+rVV10": -5.8, "r²SCAN": -5.6, "PBEsol": -5.5, "LDA": -5.7, "HSE06": -1.6, "methods_agree_on_the_sign": "too close to tell"}, "the polar phase's gap, in eV": {"r²SCAN+rVV10": -0.08, "r²SCAN": -0.08, "PBEsol": -0.06, "LDA": -0.07, "HSE06": -0.08, "methods_agree_on_the_sign": "yes"}, "the polar phase's last filled and first empty levels, in eV": {"HSE06": [-0.01, -0.1]}}, "phases": {"polar orthorhombic (Pca2₁)": {"search": "PET-MAD relaxed 17 starts, of which 17 kept this phase, and r²SCAN+rVV10 refined 1.", "r²SCAN+rVV10": {"a_b_c_A": [5.305, 5.069, 5.041], "angles_deg": [90.1, 90.1, 90.0], "volume_per_cation_site_A3": 33.89, "by_element": {"Ba": {"coordination": 7.0, "bond_A": 2.599, "bader_charge_e": 1.53}, "Hf": {"coordination": 6.6, "bond_A": 2.135, "bader_charge_e": 2.73}, "O": {"coordination": 3.3, "bond_A": 2.135, "bader_charge_e": -1.37}}, "mean_anion_shifts_from_fluorite_A": {"tetragonal_along_a": 0.36, "polar_along_c": 0.278, "antipolar_along_c": 0.281}, "mean_stress_in_the_plane_GPa": 4.3, "rms_shift_from_the_pure_phase_A": 0.12}, "r²SCAN": {"a_b_c_A": [5.322, 5.083, 5.059], "angles_deg": [90.1, 90.1, 90.0]}, "PBEsol": {"a_b_c_A": [5.301, 5.071, 5.038], "angles_deg": [90.1, 90.1, 90.0]}, "LDA": {"a_b_c_A": [5.254, 5.028, 4.99], "angles_deg": [90.1, 90.1, 90.0]}, "gap_eV": {"r²SCAN+rVV10": 4.42, "r²SCAN": 4.44, "PBEsol": 3.87, "LDA": 3.85, "HSE06": 5.5}, "lowest_sites_found": [{"what": "anion vacancy", "bonded_sites": ["Ba", "Hf", "Hf"], "nearest_dopant_A": 2.0}]}, "monoclinic (P2₁/c)": {"search": "PET-MAD relaxed 20 starts, of which 20 kept this phase, and r²SCAN+rVV10 refined 4.", "r²SCAN+rVV10": {"a_b_c_A": [5.305, 5.069, 5.218], "angles_deg": [98.8, 90.1, 90.0], "volume_per_cation_site_A3": 34.67, "by_element": {"Ba": {"coordination": 5.8, "bond_A": 2.553, "bader_charge_e": 1.53}, "Hf": {"coordination": 6.6, "bond_A": 2.131, "bader_charge_e": 2.72}, "O": {"coordination": 3.4, "bond_A": 2.133, "bader_charge_e": -1.36}}, "mean_stress_in_the_plane_GPa": 3.4}, "r²SCAN": {"a_b_c_A": [5.322, 5.083, 5.25], "angles_deg": [99.0, 90.1, 90.0]}, "PBEsol": {"a_b_c_A": [5.301, 5.071, 5.232], "angles_deg": [99.1, 90.1, 90.0]}, "LDA": {"a_b_c_A": [5.254, 5.028, 5.177], "angles_deg": [99.1, 90.1, 90.0]}, "gap_eV": {"r²SCAN+rVV10": 4.59, "r²SCAN": 4.58, "PBEsol": 3.99, "LDA": 3.96, "HSE06": 5.68}, "last_filled_and_first_empty_levels'_shifts_from_the_polar_phase_eV": {"HSE06": [-0.01, 0.17]}, "lowest_sites_found": [{"what": "anion vacancy", "bonded_sites": ["Ba", "Hf", "Hf"], "nearest_dopant_A": 2.1}]}, "antipolar orthorhombic (Pbca)": {"search": "PET-MAD relaxed 18 starts, of which 18 kept this phase, and r²SCAN+rVV10 refined 2.", "r²SCAN+rVV10": {"a_b_c_A": [5.305, 5.069, 4.973], "angles_deg": [89.8, 89.8, 90.0], "volume_per_cation_site_A3": 33.44, "by_element": {"Ba": {"coordination": 7.3, "bond_A": 2.626, "bader_charge_e": 1.54}, "Hf": {"coordination": 6.7, "bond_A": 2.133, "bader_charge_e": 2.73}, "O": {"coordination": 3.3, "bond_A": 2.132, "bader_charge_e": -1.36}}, "mean_stress_in_the_plane_GPa": 2.1}, "r²SCAN": {"a_b_c_A": [5.322, 5.083, 4.989], "angles_deg": [89.8, 89.8, 90.0]}, "PBEsol": {"a_b_c_A": [5.301, 5.071, 4.973], "angles_deg": [89.8, 89.8, 90.0]}, "LDA": {"a_b_c_A": [5.254, 5.028, 4.927], "angles_deg": [89.7, 89.8, 90.0]}, "gap_eV": {"r²SCAN+rVV10": 4.64, "r²SCAN": 4.66, "PBEsol": 4.09, "LDA": 4.05, "HSE06": 5.79}, "last_filled_and_first_empty_levels'_shifts_from_the_polar_phase_eV": {"HSE06": [-0.06, 0.23]}, "lowest_sites_found": [{"what": "anion vacancy", "bonded_sites": ["Ba", "Hf", "Hf"], "nearest_dopant_A": 2.0}]}, "tetragonal (P4₂/nmc)": {"search": "PET-MAD relaxed 25 starts, of which 24 kept this phase, and r²SCAN+rVV10 refined 4.", "r²SCAN+rVV10": {"a_b_c_A": [5.305, 5.069, 5.074], "angles_deg": [91.3, 88.1, 90.0], "volume_per_cation_site_A3": 34.08, "by_element": {"Ba": {"coordination": 8.1, "bond_A": 2.647, "bader_charge_e": 1.55}, "Hf": {"coordination": 6.5, "bond_A": 2.134, "bader_charge_e": 2.73}, "O": {"coordination": 3.2, "bond_A": 2.138, "bader_charge_e": -1.37}}, "mean_stress_in_the_plane_GPa": 4.5, "rms_shift_from_the_pure_phase_A": 0.35, "share_of_Hf_and_Zr_with_eight_bonds_of_those_that_vacancies_allow": 0.37}, "PBEsol": {"a_b_c_A": [5.301, 5.071, 5.07], "angles_deg": [91.3, 88.0, 90.0]}, "LDA": {"a_b_c_A": [5.254, 5.028, 5.024], "angles_deg": [91.3, 88.2, 90.0]}, "gap_eV": {"r²SCAN+rVV10": 4.78, "PBEsol": 4.23, "LDA": 4.19, "HSE06": 5.95}, "last_filled_and_first_empty_levels'_shifts_from_the_polar_phase_eV": {"HSE06": [-0.11, 0.34]}, "lowest_sites_found": [{"what": "anion vacancy", "bonded_sites": ["Ba", "Hf", "Hf", "Hf"], "nearest_dopant_A": 2.4}]}, "non-polar orthorhombic (Pbcn)": {"search": "PET-MAD relaxed 19 starts, of which 17 kept this phase, and r²SCAN+rVV10 refined 1.", "r²SCAN+rVV10": {"a_b_c_A": [5.305, 5.069, 5.562], "volume_per_cation_site_A3": 37.39, "by_element": {"Ba": {"coordination": 6.1, "bond_A": 2.602, "bader_charge_e": 1.56}, "Hf": {"coordination": 5.8, "bond_A": 2.095, "bader_charge_e": 2.74}, "O": {"coordination": 2.9, "bond_A": 2.097, "bader_charge_e": -1.37}}, "mean_stress_in_the_plane_GPa": 7.5}, "r²SCAN": {"a_b_c_A": [5.322, 5.083, 5.598], "angles_deg": [90.0, 90.3, 90.0]}, "PBEsol": {"a_b_c_A": [5.301, 5.071, 5.566]}, "gap_eV": {"r²SCAN+rVV10": 4.47, "r²SCAN": 4.41, "PBEsol": 3.94, "HSE06": 5.54}, "last_filled_and_first_empty_levels'_shifts_from_the_polar_phase_eV": {"HSE06": [-0.24, -0.2]}, "lowest_sites_found": [{"what": "anion vacancy", "bonded_sites": ["Ba", "Hf", "Hf"], "nearest_dopant_A": 2.0}]}, "best-oriented polar": {"search": "PET-MAD relaxed 18 starts, of which 18 kept this phase, and r²SCAN+rVV10 refined 2.", "r²SCAN+rVV10": {"a_b_c_A": [5.305, 5.069, 5.001], "angles_deg": [90.1, 90.0, 90.0], "volume_per_cation_site_A3": 33.62, "by_element": {"Ba": {"coordination": 6.9, "bond_A": 2.595, "bader_charge_e": 1.53}, "Hf": {"coordination": 6.6, "bond_A": 2.131, "bader_charge_e": 2.73}, "O": {"coordination": 3.3, "bond_A": 2.131, "bader_charge_e": -1.36}}, "mean_stress_in_the_plane_GPa": 1.9}, "r²SCAN": {"a_b_c_A": [5.322, 5.083, 5.017], "angles_deg": [90.1, 90.0, 90.0]}, "PBEsol": {"a_b_c_A": [5.301, 5.071, 5.001], "angles_deg": [90.1, 90.0, 90.0]}, "LDA": {"a_b_c_A": [5.254, 5.028, 4.956], "angles_deg": [90.1, 89.9, 90.0]}, "gap_eV": {"r²SCAN+rVV10": 4.5, "r²SCAN": 4.52, "PBEsol": 3.93, "LDA": 3.92, "HSE06": 5.58}, "last_filled_and_first_empty_levels'_shifts_from_the_polar_phase_eV": {"HSE06": [-0.01, 0.07]}}}, "r²SCAN+rVV10_structure_of_the_polar_phase": {"cell_A": [[10.611, 0.0, 0.0], [0.0, 10.139, 0.0], [-0.019, -0.021, 10.082]], "fractional_positions": {"Ba": "0.9915 0.9693 0.9867", "Hf": "0.0196 0.0104 0.4996; 0.9868 0.2399 0.2449; 0.9858 0.2453 0.7520; 0.0183 0.5157 0.0034; 0.0193 0.5027 0.4968; 0.9846 0.7395 0.2600; 0.9908 0.7325 0.7286; 0.2323 0.0112 0.2515; 0.2372 0.0118 0.7501; 0.2611 0.2396 0.9984; 0.2671 0.2413 0.4996; 0.2355 0.5104 0.2494; 0.2361 0.5079 0.7521; 0.2736 0.7444 0.0016; 0.2722 0.7456 0.5021; 0.5159 0.0130 0.0008; 0.5191 0.0122 0.4990; 0.4821 0.2435 0.2493; 0.4846 0.2433 0.7500; 0.5118 0.5058 0.0014; 0.5174 0.5086 0.5024; 0.4837 0.7441 0.2531; 0.4868 0.7443 0.7504; 0.7355 0.0150 0.2471; 0.7351 0.0139 0.7455; 0.7639 0.2478 0.0022; 0.7707 0.2429 0.4991; 0.7337 0.5066 0.2548; 0.7358 0.5099 0.7529; 0.7472 0.7367 0.0122; 0.7651 0.7451 0.5031", "O": "0.1371 0.1484 0.1293; 0.1175 0.1466 0.3756; 0.1357 0.1438 0.6212; 0.1259 0.1601 0.8667; 0.0676 0.4145 0.1790; 0.1856 0.4092 0.4284; 0.0696 0.4127 0.6778; 0.1855 0.4186 0.9330; 0.1361 0.6508 0.1249; 0.1172 0.6418 0.3764; 0.1384 0.6441 0.6224; 0.1101 0.6536 0.8738; 0.0729 0.9057 0.2175; 0.1912 0.9160 0.4457; 0.0656 0.9124 0.6922; 0.2080 0.9065 0.9229; 0.3848 0.1073 0.1228; 0.3680 0.1081 0.3746; 0.3878 0.1091 0.6240; 0.3689 0.1077 0.8740; 0.3186 0.3437 0.1800; 0.4352 0.3422 0.4308; 0.3184 0.3434 0.6793; 0.4322 0.3418 0.9280; 0.3862 0.6069 0.1270; 0.3666 0.6086 0.3756; 0.3881 0.6077 0.6259; 0.3654 0.6093 0.8748; 0.3225 0.8440 0.1810; 0.4375 0.8434 0.4301; 0.3231 0.8422 0.6801; 0.4493 0.8385 0.9328; 0.6300 0.1474 0.1230; 0.6182 0.1449 0.3722; 0.6361 0.1483 0.6223; 0.6116 0.1420 0.8736; 0.5680 0.4085 0.1790; 0.6837 0.4094 0.4304; 0.5702 0.4132 0.6832; 0.6838 0.4165 0.9310; 0.6295 0.6411 0.1325; 0.6149 0.6456 0.3802; 0.6388 0.6459 0.6303; 0.6124 0.6429 0.8797; 0.5753 0.9063 0.1750; 0.6871 0.9115 0.4285; 0.5710 0.9114 0.6782; 0.7075 0.9133 0.9294; 0.8712 0.1199 0.1294; 0.8704 0.1039 0.3753; 0.8879 0.1088 0.6230; 0.8515 0.1328 0.8627; 0.8205 0.3495 0.1787; 0.9348 0.3405 0.4252; 0.8185 0.3474 0.6730; 0.9299 0.3593 0.9229; 0.8810 0.6105 0.1234; 0.8635 0.6080 0.3762; 0.8858 0.6011 0.6224; 0.8667 0.6472 0.8754; 0.8260 0.8473 0.1722; 0.9375 0.8342 0.4436; 0.8232 0.8442 0.6832"}}, "notes_on_the_results": {"doubts": ["The cell that is listed as tetragonal is so only on average. It has distorted with the cell's own period, and only 37% of the Hf and Zr that could have eight bonds keep them. An undistorted tetragonal phase would lie higher.", "In r²SCAN, the tetragonal phase distorted past our own limits for counting it as that phase. It ended 0.42 Å rms from the pure tetragonal phase, with 8 atoms over 0.7 Å from its sites, and 35% of the way to the antipolar phase.", "In LDA, the Pbcn phase relaxed to a structure nearer to the monoclinic phase. It ended 0.15 Å rms from the pure monoclinic phase, with 0 atoms over 0.7 Å from its sites, and 16% of the way to the tetragonal phase."]}, "run_times": ["one phase's search with PET-MAD, and its r²SCAN+rVV10 relaxations in our DFT code, 5 runs (95 atoms): 402 to 1,576 s each on 4 vCPUs (AMD EPYC).", "one phase's search with PET-MAD, and its r²SCAN+rVV10 relaxations in our DFT code, 5 runs (95 atoms): 531 to 2,092 s each on 8 vCPUs (AMD EPYC).", "tighter r²SCAN+rVV10 relaxations of the phases in our DFT code, 7 runs (95 atoms): 55 to 197 s each on 8 vCPUs (AMD EPYC, Intel Xeon).", "one phase's r²SCAN+rVV10 relaxations in our DFT code as a clamped film, with starts and steps from PET-MAD, 6 runs (95 atoms): 179 to 705 s each on 8 vCPUs (AMD EPYC, Intel Xeon).", "r²SCAN+rVV10 single points in our DFT code, with a search for lower electronic states and Bader charges (95 atoms): 4,867 s on 8 vCPUs (Intel Xeon).", "the phases, bands and saddle relaxed again in r²SCAN, in our DFT code, with steps from PET-MAD (95 atoms): 4,439 s on 8 vCPUs (AMD EPYC).", "tighter r²SCAN relaxations of the phases in our DFT code (95 atoms): 273 s on 8 vCPUs (Intel Xeon).", "r²SCAN single points in our DFT code, with a search for lower electronic states (95 atoms): 2,309 s on 8 vCPUs (Intel Xeon).", "the phases, bands and saddle relaxed again in PBEsol, in our DFT code, with steps from PET-MAD (95 atoms): 4,721 s on 8 vCPUs (Intel Xeon).", "tighter PBEsol relaxations of the phases in our DFT code (95 atoms): 283 s on 8 vCPUs (Intel Xeon).", "PBEsol single points in our DFT code, with a search for lower electronic states (95 atoms): 518 s on 8 vCPUs (Intel Xeon).", "the phases, bands and saddle relaxed again in LDA, in our DFT code, with steps from PET-MAD (95 atoms): 2,418 s on 8 vCPUs (Intel Xeon).", "tighter LDA relaxations of the phases in our DFT code (95 atoms): 463 s on 8 vCPUs (Intel Xeon).", "LDA single points in our DFT code, with a search for lower electronic states (95 atoms): 1,484 s on 8 vCPUs (Intel Xeon).", "HSE06 single points in our DFT code, with a search for lower electronic states (95 atoms): 8,193 s on 16 vCPUs (Intel Xeon).", "HSE06 single points in our DFT code, with a search for lower electronic states, 2 runs (95 atoms): 14 to 121 s each on one H100."]}